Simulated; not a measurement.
{"formula": "GdTi0.25Fe0.75O3", "space_group": "Pnma", "property": "random alloy", "of": {"alloy": "GdTi1-xFexO3", "x": 0.75}, "method": {"name": "r²SCAN+U (U = 2.5 eV on Fe and 1.4 eV on Ti) on a special quasirandom cell of 80 atoms, at 0 K and without the entropy of mixing; the gap is HSE06's without spin–orbit coupling, from that cell's highest filled level to its lowest empty one", "program": "The DFT code, and icet 4.0 for the arrangement", "known_error": "In our tests on 44 magnetic insulators of 3d metals, HSE06 missed the measured gap, mostly an edge of absorption, by 0.7 eV on average, and was usually too wide."}, "notes": ["The gap is that of one small arrangement, whose outermost levels may lie on a few atoms, so it can differ in a larger cell.", "In our tests two codes' mixing energies differed by up to 1.3 meV per atom, which here would be 0.03 eV in the interaction parameter.", "r²SCAN+U can choose the wrong magnetic order for an end member, or give one to a crystal that really has none.", "The cell holds only 4 Ti atoms, so it is a rough stand-in for a random alloy.", "The distances are means over each shared site's 6 nearest atoms.", "The formation energy is relative to ferromagnetic hcp Gd, Fe's fitted energy, Ti's fitted energy and O₂'s fitted energy."], "caution": "Some of these results are doubtful; see the notes after them.", "structure": {"cell": {"a": 5.68, "b": 7.67, "c": 5.359}, "sites": [["Gd", "4c", 0.0685, 0.25, 0.4815], [{"Ti": 0.25, "Fe": 0.75}, "4a", 0, 0, 0], ["O", "4c", 0.4638, 0.25, 0.6083], ["O", "8d", 0.1957, 0.5551, 0.6937]], "relaxed_in": "r²SCAN+U", "starting_structure": "one between the relaxed GdTiO3 and GdFeO3, both begun in the structure of GdTiO3, which is a calculated one from the Materials Project"}, "values": {"band_gap_eV": 1.58, "mixing_energy_meV_per_atom": -27.3, "interaction_parameter_eV_per_shared_site": -0.729, "formation_energy_eV_per_atom": -3.026, "net_spin_moment_μB_per_atom": null, "mean_sizes_of_spin_moments_in_atomic_spheres_μB": {"Gd": 6.85, "Fe": 3.73}, "density_g_per_cm3": 7.37, "volume_Å3_per_atom": 11.67, "volume_above_vegards_law_percent": 0.4, "mean_nearest_neighbour_distances_Å": {"Ti–O": 1.97, "Fe–O": 2.06}}, "ground_state": {"method": "r²SCAN+U", "program": "dft", "energy_above_hull_meV_per_atom": 9}, "notes_on_the_results": {"notes": ["Among measured and predicted phases the hull is of GdFeO3 (Pnma), Gd2Ti2O7 (Fd-3m), Gd2TiO5 (Pnma) and Fe, and lies 36 meV per atom below the end members in this structure, from which the mixing energy is taken.", "The cell's spins were started in the antiferromagnetic order that was found for GdFeO3, with its ions' orbitals filled as in the end members. Another cell, which was started in GdTiO3's order, gave a mixing energy of −9.2 meV per atom, at x = 0.75. No other start was tried, so a lower state may exist, and a real alloy's spins may be disordered. The mixing energy is taken from each end member's own lowest state, which for GdTiO3 is ferrimagnetic.", "The structure is the supercell's average, in GdTiO3's symmetry, and the atoms lie up to 0.17 Å from its sites. A learned potential took the relaxation's first steps, and DFT finished it.", "The lowest calculated mixture of competing phases rests on the fitted energy of Fe, with which that metal's compounds are usually off by 0.1 eV for each of its atoms, and seldom by over 0.3. Alloys and other metal-rich compounds of Fe are left out in r²SCAN+U, and one of them might lower the mixture.", "The cell's net moment of 0.03 μB per atom doesn't count as a value, since it may depend on this one arrangement, and on how its spins were started."]}, "run_times": {"this_property": ["r²SCAN+U single point, 27 runs (20 atoms, spin-polarised): from 12 s (24 k-points, light settings) to 42 s (180 k-points) on 4 vCPUs, summing to 11 min.", "r²SCAN+U single point, 18 runs (spin-polarised): from 9 s to 32 s (both of those: 20 atoms, 36 k-points, light settings) on 16 vCPUs, summing to 5.0 min.", "r²SCAN+U search for the lowest filling of the orbitals, 3 runs (20 atoms, 18 k-points, spin-polarised, light settings): 18 s to 3.8 min each on 4 vCPUs, summing to 6.1 min.", "r²SCAN+U relaxation, 2 runs (20 atoms, spin-polarised): 14 s (36 k-points, 6 steps) and 60 s (90 k-points, 8 steps) on 16 vCPUs.", "r²SCAN+U single point with band energies, 3 runs (20 atoms, 180 k-points, spin-polarised): from 13 s (bands at 10 k-points) to 26 s (bands at 73 k-points) on 16 vCPUs (AMD EPYC), summing to 56 s.", "The learned potential PET-OMat, first guess at the structure, which DFT may not use (20 atoms): 9 s on 4 vCPUs (AMD EPYC).", "r²SCAN+U single point, 27 runs (20 atoms, spin-polarised): from 11 s to 43 s (both of those: 36 k-points, light settings) on 4 vCPUs, summing to 15 min.", "r²SCAN+U single point, 22 runs (spin-polarised): from 6 s (20 atoms, 36 k-points, light settings) to 21 min (80 atoms, 48 k-points) on 16 vCPUs, summing to 36 min.", "r²SCAN+U relaxation, 6 runs (spin-polarised): from 20 s (20 atoms, 36 k-points, 6 steps) to 17 min (80 atoms, 3×3×3 k-mesh, 6 steps) on 16 vCPUs, summing to 31 min.", "r²SCAN+U single point with band energies, 4 runs (spin-polarised): from 39 s (20 atoms, 180 k-points, bands at 5 k-points) to 20 min (80 atoms, 48 k-points, bands at 38 k-points) on 16 vCPUs, summing to 37 min.", "The learned potential PET-OMat, relaxations of the shaken end members, with the choice of their supercell, 2 runs (80 atoms): 25 to 26 s each on 4 vCPUs (AMD EPYC).", "icet and the learned potential PET-OMat, search for a special quasirandom structure, and its relaxation to start DFT from, 2 runs (80 atoms): 37 to 40 s each on 4 vCPUs (AMD EPYC).", "r²SCAN+U relaxation, unconverged, 2 runs (80 atoms, 3×3×3 k-mesh, spin-polarised, 6 steps): 17 to 28 min each on 16 vCPUs.", "HSE06 single point with band energies, 2 runs (80 atoms, 8 k-points, bands at 2 k-points, spin-polarised): 4.8 to 6.9 min each on 32 vCPUs (AMD EPYC).", "PBEsol+U single point, 2 runs (80 atoms, 4 k-points, spin-polarised): 19 to 27 s each on 16 vCPUs.", "PBEsol+U search for the lowest filling of the orbitals (80 atoms, 4 k-points, spin-polarised, light settings): 8.3 min on 16 vCPUs (AMD EPYC).", "Together these used 53 vCPU-hours.", "Its runs, timed or not, include those on its pure end members."]}}